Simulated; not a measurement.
{"formula": "SmAsSe", "space_group": "P4/nmm", "property": "Raman spectrum", "method": {"name": "harmonic modes at Γ, from force constants by perturbation theory in r²SCAN", "program": "Our DFT code, with our own scripts for the modes and their symmetries", "known_error": "In our tests on 8 metals, half of 23 measured Raman lines were met within 2.1%, but three were 13 to 15% off; none of those crystals had an imaginary mode at Γ."}, "notes": ["Only a few kinds of bond are examined in naming a mode's motion, so it may also stretch others.", "The lines' areas aren't calculated.", "A negative frequency is an imaginary one.", "The k-points can move a metal's low modes far: in our tests a denser mesh raised one by half in one metal, and made a large imaginary one real in another.", "Our tests of these vibrations against measurement had no crystal with a partly filled 4f shell in the core.", "The remaining notes are on the crystal's structure and ground state.", "A real form can lie above another if it is made at high pressure or temperature. DFT can also misrank two forms, as r²SCAN puts rutile above anatase, and hcp Co above bcc.", "Sm is calculated as trivalent, with its 4f electrons held in the core, so their moment and levels are left out. Its PAW file is pslibrary's, regenerated with an added f projector that was set by agreement with VASP.", "Sm's empty 4f level may really lie below the conduction band, and narrow the gap."], "caution": "Some of these results are doubtful; see the notes after them.", "structure": {"origin_choice": 2, "cell": {"a": 3.957, "c": 8.933}, "sites": [["Sm", "2c", 0.25, 0.25, 0.278], ["As", "2a", 0.75, 0.25, 0], ["Se", "2c", 0.25, 0.25, 0.625]], "relaxed_in": "r²SCAN", "starting_structure": "a calculated one from the Materials Project"}, "values": {"lines_allowed_by_symmetry": 6, "strongest_line_cm-1": null, "strongest_line_percent_of_area": null, "strongest_line_efficiency_1e-9_per_cm_per_sr": null, "total_efficiency_1e-9_per_cm_per_sr": null, "lines": [{"frequency_cm-1": -255, "symmetry": "Eg", "kinetic_energy_and_motion": "As 100%"}, {"frequency_cm-1": 69, "symmetry": "Eg", "kinetic_energy_and_motion": "Sm 77%, Se 23%"}, {"frequency_cm-1": 118, "symmetry": "A1g", "kinetic_energy_and_motion": "Sm 88%"}, {"frequency_cm-1": 125, "symmetry": "B1g", "kinetic_energy_and_motion": "As 100%"}, {"frequency_cm-1": 153, "symmetry": "A1g", "kinetic_energy_and_motion": "Se 88%"}, {"frequency_cm-1": 181, "symmetry": "Eg", "kinetic_energy_and_motion": "Se 77%, Sm 23%; stretches Sm–Se"}], "optical_modes_by_where_symmetry_allows_them": {"Raman": "2A1g + B1g + 3Eg", "infrared": "2A2u + 2Eu"}}, "ground_state": {"method": "r²SCAN", "program": "our DFT code", "energy_above_hull_meV_per_atom": 35, "magnetic_order_without_4f_moments": "none"}, "notes_on_the_results": {"notes": ["In frozen waves, with the same functional and other k-points, the mode nearest to the one at 255i cm⁻¹ lies at 225i, so that frequency is doubtful.", "In r²SCAN the crystal has no gap, so any laser would be in resonance.", "An imaginary frequency means that in r²SCAN the crystal would distort along that vibration. Moving the atoms along the vibration at 255i cm⁻¹ would lower the space group to C2/m or P2_1/m, or further, depending on how its components are combined.", "Its harmonic spectrum, by frozen waves, has a mode of 230i cm⁻¹ at Z, so the crystal may distort at 0 K, and all of this is for the undistorted structure.", "The remaining notes are on the crystal's structure and ground state.", "The crystal lies 35 meV per atom above another structure of this formula, one from the Materials Project in space group Pnma."]}, "run_times": {"this_property": ["Our DFT code, r²SCAN DFPT Γ-point phonons with their ground state (6 atoms, 648 k-points): 3.1 min on 16 vCPUs (Intel Xeon)."]}}